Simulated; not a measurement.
{"what": "Modifying a surface, as before an etch: O replaced by S, on bare rutile SnO₂(110)", "coverage": "9 exchanges in the cell, which is 7.0 per nm², or 3/2 for each (1×1) cell of the unreconstructed face", "series": "The coverage changes, through 1, 2, 3, 4, 6 and 9 in the cell.", "method": "Plane-wave PAW DFT in our DFT code, with a smooth cutoff centred on 570 eV, a Γ-centred 2×2 mesh, a dipole correction, and Gaussian smearing of 0.02 eV, extrapolated to zero. Slabs and gases were relaxed in r²SCAN+rVV10. RPBE, rev-vdW-DF2 and HSE06 are single points on the r²SCAN+rVV10 structures and lattice, and of those only rev-vdW-DF2 has dispersion. The cell keeps the untreated lattice, so a modified layer can be strained. Energies have no zero-point, thermal or spin–orbit terms, and none is a barrier. Each slab's energy had a search for lower electronic states, spin-polarised ones included (a lighter one in HSE06). Each gas is the lowest of a few shapes, in each functional's own lowest spin, which needn't be the measured ground state.", "starting_surface": "Sn₄₈O₉₆, over 128.8 Å². The slab was cut from the bulk crystal, with 4 trilayers, of which the lowest 2 are held. Its back is bare and relaxed. Binding on this face changes with the number of layers. On the bare slab, split water is bound about 0.1 eV (6%) more weakly than with five or six.", "search": "Basin hopping with short anneals, on the learned potentials PET-MAD-XS and PET-MAD-S (1.6), which have no spin, tried 13,069 structures, with the added atoms on the surface, in its bonds and beneath it. The surface's own atoms could move, but none was added or lost beyond the exchange, which fixes only the net composition. A structure didn't count if a molecule had come off, if two like added atoms had bonded, if one lay among the held atoms, or if it stood over 6 Å above the starting top. DFT calculated 16 of them and relaxed 13, with PET-MAD-S choosing the optimiser's steps. The lowest in this cell needn't be the real surface's form, nor one that it can reach.", "known_errors": "This surface's values haven't been checked against measurements. On elemental metals, r²SCAN+rVV10 overbound 14 measured adatoms by a mean 12% of their bonds (0.41 eV), and RPBE erred by 5%. Against nine measured enthalpies of reactions among main-group gases, the bare electronic energies were off by a mean 2% (0.16 eV) in r²SCAN+rVV10, 8% in RPBE, 5% in rev-vdW-DF2 and 2% in HSE06. Against four of tungsten's fluorides, which also lack spin–orbit coupling, r²SCAN+rVV10 overbound by a mean 7% (0.9 eV). Removal energies haven't been checked against measurements, and aren't etch rates. They can jump by several eV between coverages, with how well the hole heals. Of about 1,600 whose remaining atoms another calculation also reached, a fifth were over 10% lower with the rest in its lowest known form. RPBE's removal energies can be far below the others'. In one test each on Si, TiN and HfO₂, relaxing the slabs in RPBE at its own volume raised them by 1, 5 and 19% (up to 0.65 eV), which closed under a fifth of that difference. A second search, twice as hard and from another seed, ended over 0.05 eV a cell above or below the first in 3 of 78 plain overlayers, and in 33 of 76 rebuilt layers. Those 33 differed by a median 3% of the mean reaction energy (0.04 eV), and four by over 10%. On the same structures and one k-point, VASP differed from our DFT code by a mean 0.7% in both 173 reaction energies (0.01 eV) and 100 removal energies (0.03 eV).", "lowest_structure_in_r²SCAN+rVV10": "The added atoms lie on the surface, and break none of its back bonds.", "reaction_energies_eV (negative is downhill)": [{"reaction": "O(surface) + H₂S(g) → S(surface) + H₂O(g)", "mean_from_the_starting_surface": {"r²SCAN+rVV10": -0.42, "RPBE": -0.25, "rev-vdW-DF2": -0.44, "HSE06": -0.44}, "methods_on_its_sign": "they agree", "mean_from_6_to_9_in_the_cell": {"r²SCAN+rVV10": -0.17, "RPBE": -0.02, "rev-vdW-DF2": -0.21, "HSE06": -0.24}}, {"reaction": "O(surface) + 1/2 S₂(g) → S(surface) + 1/2 O₂(g)", "mean_from_the_starting_surface": {"r²SCAN+rVV10": 1.25, "RPBE": 1.34, "rev-vdW-DF2": 1.21, "HSE06": 1.23}, "methods_on_its_sign": "they agree"}], "the_modified_layer": {"about": "All in r²SCAN+rVV10, as means over each group. For the surface's own atoms, two numbers are the values before and after the modification. Bonds are judged by distance. A back bond joins two of the starting surface's atoms, other than H and terminal groups, and counts as broken once it's 25% longer or another atom has gone into it. ICOHP (more negative for a stronger covalent bond, and not a bond energy) and the bond order ICOBI come from our DFT code's own, still provisional projection, and compare only between bonds of the same elements. Bader's charges are left out where their basins are in doubt. Löwdin's depend on the projection, and show only trends.", "added_atoms": [{"atoms": "7 S, bonded to 3 Sn", "height_over_those_Å": 1.45, "Bader_charge_e": -0.87, "Löwdin_charge_e": -0.35, "S–Sn": {"length_Å": 2.537, "range_Å": [2.41, 2.68], "ICOHP_eV": -3.91, "ICOBI": 0.59}}, {"atoms": "2 S, bonded to 2 Sn", "height_over_those_Å": 1.8, "Bader_charge_e": -0.85, "Löwdin_charge_e": -0.42, "S–Sn": {"length_Å": 2.394, "ICOHP_eV": -5.26, "ICOBI": 0.78}}], "lowest_and_highest_added_atom_over_the_starting_top_Å": [-0.31, 0.57], "mean_distance_to_the_nearest_like_added_atom_Å": {"S": 3.29}, "the_surface's_atoms": [{"atoms": "1 Sn, bonded to 1 S of the added atoms", "rise_Å": -0.1, "Bader_charge_e": [2.53, 2.35], "change_of_Löwdin_charge_e": -0.22, "back_bonds_an_atom": {"before": 5.0, "kept": 4.0, "lost_in_the_exchange": 1.0}, "kept_back_bonds": {"to": "O", "length_Å": [2.032, 2.015], "ICOHP_eV": [-5.03, -5.03], "ICOBI": [0.573, 0.55]}}, {"atoms": "6 Sn, bonded to 2 S of the added atoms", "rise_Å": -0.01, "Bader_charge_e": [2.55, 2.28], "change_of_Löwdin_charge_e": -0.32, "back_bonds_an_atom": {"before": 5.5, "kept": 4.0, "lost_in_the_exchange": 1.5}, "kept_back_bonds": {"to": "O", "length_Å": [2.084, 2.088], "ICOHP_eV": [-4.45, -4.23], "ICOBI": [0.488, 0.459]}}, {"atoms": "4 Sn, bonded to 3 S of the added atoms", "rise_Å": -0.04, "Bader_charge_e": [2.56, 2.15], "change_of_Löwdin_charge_e": -0.46, "back_bonds_an_atom": {"before": 5.8, "kept": 3.0, "lost_in_the_exchange": 2.8}, "kept_back_bonds": {"to": "O", "length_Å": [2.115, 2.076], "ICOHP_eV": [-4.14, -4.27], "ICOBI": [0.448, 0.466]}}], "broken_back_bonds_in_the_cell": 0}, "levels_eV": {"about": "The edges are the highest filled and lowest empty levels on the mesh, from the vacuum over the top face. The whole slab's are often states of its untreated back, so the upper half's take only levels with a third or more of their weight above about the starting slab's middle, and can jump by 1 eV or more as a level crosses that share. They are a thin slab's, which may be surface states, and aren't the bulk's ionisation energy or electron affinity.", "edges": {"r²SCAN+rVV10": {"before": {"whole_slab": [-7.85, -6.41], "upper_half": [-7.85, -6.41]}, "after": {"whole_slab": [-6.32, -5.79], "upper_half": [-6.32, -5.1]}}, "HSE06": {"before": {"whole_slab": [-8.66, -6.23], "upper_half": [-8.66, -6.23]}, "after": {"whole_slab": [-6.67, -5.52], "upper_half": [-6.67, -4.82]}}}, "rise_of_the_vacuum_level_over_the_held_atoms'_potential": {"r²SCAN+rVV10": -0.53, "RPBE": -0.43, "rev-vdW-DF2": -0.56, "HSE06": -0.61}}, "other_structures": {"others_that_r²SCAN+rVV10_relaxed_to_within_0.01_to_0.2_eV_a_cell": 4, "some_with_other_sites_or_bonds (which needn't be the next lowest)": [{"r²SCAN+rVV10_energy_above_this_one_eV_a_cell": 0.67, "added_atoms": "5 S bonded to 3 Sn; 3 S bonded to 2 Sn; 1 S bonded to 3 Sn, with at least one of those over 0.6 Å above it. Broken bonds of the surface's own: 0. New ones: 1."}]}, "structure": {"about": "Relaxed in r²SCAN+rVV10, in Cartesian Å, and without its 102 deepest atoms.", "cell": [[11.709, 0.0, 0.0], [4.018, 10.997, 0.0], [0.0, 0.0, 32.0]], "added": ["S 2.81 1.67 15.46", "S 10.45 7.40 15.44", "S 4.70 10.07 15.23", "S 13.69 8.26 15.22", "S 8.45 4.72 15.21", "S 5.84 2.79 15.20", "S 11.69 2.81 14.62", "S 5.27 6.40 14.61", "S 9.04 0.84 14.58"], "others": ["O 7.87 8.21 13.73", "O 10.54 10.09 13.72", "O 2.71 4.62 13.72", "Sn 1.42 0.85 13.68", "Sn 11.73 8.31 13.64", "Sn 3.87 2.79 13.63", "Sn 9.17 6.51 13.62", "Sn 14.50 9.98 13.62", "Sn 6.60 4.50 13.59", "Sn 9.57 3.13 13.42", "Sn 3.08 6.64 13.40", "Sn 6.89 1.13 13.38", "Sn 5.84 8.50 13.38", "Sn 12.41 4.63 13.22", "Sn 8.61 10.02 13.16", "O 12.78 6.57 13.04", "O 4.90 1.02 13.03", "O 6.63 10.34 12.98", "O 10.41 4.95 12.96", "O 3.87 8.43 12.80", "O 7.67 2.94 12.78", "O 11.63 0.20 12.35", "O 12.98 9.33 12.32", "O 7.73 5.70 12.31", "O 5.09 3.83 12.30", "O 2.40 2.09 12.30", "O 10.29 7.65 12.27", "O 9.89 2.68 11.41", "O 3.34 6.31 11.37", "O 7.18 0.80 11.36", "O 6.04 8.16 11.35", "O 12.52 4.41 11.26", "O 8.67 9.92 11.20"]}, "beyond_DFT": {"method": "The RPA is exact exchange and the random-phase approximation's correlation on PBEsol's orbitals, in our DFT code, as single points without spin on the r²SCAN+rVV10 structures, and rSE adds renormalised single excitations. The slabs have one shifted k-point, or 2×2 where that needed a large correction, and 10 Å or more of vacuum, and the response a cutoff of 200 eV, with our DFT code's own corrections for the mesh and that cutoff. A 2×2 mesh moved three such energies by at most 2%, and six with large corrections by 1 to 22% (about 0.02 eV at most). 400 eV moved three on Si(100) by about 1%. These values haven't been checked against measurements.", "k_mesh": "1×1", "reaction": "O(surface) + H₂S(g) → S(surface) + H₂O(g)", "mean_from_the_starting_surface_eV": {"RPA": -0.42, "RPA+rSE": -0.21}}, "run_times": ["r²SCAN+rVV10 relaxation of the starting surface in our DFT code, with other functionals' single points (144 atoms): 1,096 s on 16 vCPUs (AMD EPYC).", "r²SCAN+rVV10 relaxations of a gas in our DFT code, with other functionals' single points, 4 runs (2 to 3 atoms): 143 to 800 s each on 8 vCPUs (AMD EPYC).", "relaxations with the treatment undone, on the learned potential PET-MAD-S (1.6): 226 s on 16 vCPUs (AMD EPYC).", "HSE06 single points in our DFT code, from r²SCAN+rVV10's states (144 atoms): 2,772 s on 32 vCPUs (AMD EPYC 9755).", "basin hopping on the learned potentials PET-MAD-XS and PET-MAD-S (1.6), 2 runs (144 atoms): 4,090 to 5,505 s each on 16 vCPUs (AMD EPYC, Intel Xeon).", "r²SCAN+rVV10 relaxations of a coverage's candidates in our DFT code, with other functionals' single points (144 atoms): 8,143 s on 16 vCPUs (Intel Xeon).", "HSE06 single points in our DFT code, from r²SCAN+rVV10's states (144 atoms): 56 s on one H100.", "the RPA on PBEsol's orbitals, in our DFT code, 4 runs (3 to 144 atoms): 13 to 81 s each on one H100."]}